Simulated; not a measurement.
{"formula": "LiPb2PtO6", "space_group": "P2_1/c", "property": "band gap", "method": {"name": "HSE06, without phonons or spin–orbit coupling, but for the values that name the coupling", "program": "dft", "known_error": "In our tests HSE06 closed several narrow gaps, of up to 0.3 eV, and an optical one of 0.75 eV. A zero can also be false where the real crystal has a lower symmetry."}, "notes": ["The calculation keeps the crystal's symmetry, so it could miss a gap that needs orbitals or charges to order, or atoms to pair."], "structure": {"cell": {"a": 5.414, "b": 5.546, "c": 9.581, "beta": 122.34}, "sites": [["Li", "2a", 0, 0, 0], ["Pb", "4e", 0.2123, 0.0523, 0.7405], ["Pt", "2d", 0.5, 0, 0.5], ["O", "4e", 0.1536, 0.2008, 0.441], ["O", "4e", 0.2288, 0.7198, 0.4221], ["O", "4e", 0.4024, 0.0669, 0.2714]], "relaxed_in": "r²SCAN", "starting_structure": "a calculated one from the Alexandria database"}, "values": {"band_gap_eV": 0.0, "band_gap_with_spin_orbit_eV": 0.0}, "ground_state": {"method": "r²SCAN", "program": "dft", "energy_above_hull_meV_per_atom": 14, "band_gap_eV": 0.0, "band_gap_with_spin_orbit_eV": 0.0, "magnetic_order": "none"}, "notes_on_the_results": {"notes": ["When HSE06 is made self-consistent with spin–orbit coupling, there is still no gap."]}, "run_times": {"this_property": ["HSE06 single point with band energies (20 atoms, 75 k-points, bands at 12 k-points): 52 s on 16 vCPUs (Intel Xeon).", "HSE06 single point (20 atoms, 75 k-points): 41 s on 16 vCPUs (Intel Xeon).", "r²SCAN+SOC single point with band energies (20 atoms, 120 k-points, with a search for the band edges over many further k-points): 57 s on 16 vCPUs (Intel Xeon).", "HSE06+SOC single point with band energies (20 atoms, 75 k-points, bands at 3 k-points): 7.6 min on 32 vCPUs (Intel Xeon).", "Together these used 4.7 vCPU-hours."]}}